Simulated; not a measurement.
{"formula": "BaI2", "space_group": "Pnma", "property": "relaxed structure and ground state", "method": {"name": "revPBE+D3", "program": "dft", "in_general": "The crystal is relaxed with density functional theory in a plane-wave PAW code, using revPBE+D3, with spin. That is revPBE, a GGA functional, with the D3(BJ) correction for dispersion forces. DFT starts from a learned potential's guess (PET-MAD or PET-OMat) where that lies near the starting structure, and from the starting structure too where the guess goes far. A few collinear magnetic orders are tried wherever a moment survives, and the relaxation keeps the starting symmetry unless such an order lowers it. All this is at 0 K, for perfectly ordered crystals, without zero-point energy, spin–orbit coupling or a Hubbard U.", "caveats": ["Spin–orbit coupling, which is left out, may narrow this gap. In our tests on 207 iodides, pooled over methods from PBE and r²SCAN to hybrids and G₀W₀, it took 0.2 eV off the gap in the median, and up to 0.5."]}, "structure": {"cell": {"a": 8.807, "b": 5.28, "c": 10.637}, "sites": [["Ba", "4c", 0.2468, 0.25, 0.1192], ["I", "4c", 0.0266, 0.25, 0.8308], ["I", "4c", 0.144, 0.25, 0.4304]], "relaxed_in": "revPBE+D3", "starting_structure": "a measured one from the Crystallography Open Database", "before_relaxation": {"space_group": "Pnma", "cell": {"a": 8.922, "b": 5.304, "c": 10.695}, "sites": [["Ba", "4c", 0.2366, 0.25, 0.1215], ["I", "4c", 0.029, 0.25, 0.8387], ["I", "4c", 0.1393, 0.25, 0.4265]]}}, "values": {"volume_Å3_per_atom": 41.22, "density_g_per_cm3": 5.25, "formation_energy_eV_per_atom": -1.877, "band_gap_eV": 3.41, "least_direct_gap_eV": 3.41, "magnetic_order": "none"}, "measured": ["Measured at an unlisted temperature: a = 8.922 Å, b = 5.304 Å and c = 10.695 Å (Brackett et al., Journal of Physical Chemistry 67, 2132, 1963; COD 1527184). The relaxed volume is 2.3% smaller. In the measured cell, the relaxed fractional coordinates put every atom within 0.10 Å of its measured place."], "notes_on_the_results": {"notes": ["Relaxed BaI₂: space group Pnma, 12 atoms in the primitive cell, 41.22 Å³ per atom, 5.25 g/cm³", "Neighbours: Ba has 9 I at 3.43 to 4.00 Å. I1 has 5 Ba (2 at 3.61, 1 at 3.63 and 2 at 4.00 Å). I2 has 4 Ba (1 at 3.43, 2 at 3.45 and 1 at 3.54 Å).", "Formation energy: −1.877 eV per atom, from bcc Ba (space group Im-3m) and solid I₂ (space group Cmce).", "Magnetism: no moments survive from a start with parallel spins.", "Band gap (revPBE+D3): 3.41 eV, direct, at Γ. Spin–orbit coupling, which is left out, may narrow this gap. In our tests on 207 iodides, pooled over methods from PBE and r²SCAN to hybrids and G₀W₀, it took 0.2 eV off the gap in the median, and up to 0.5."]}, "run_times": {"this_calculation": ["revPBE+D3 single point (12 atoms, 24 k-points, spin-polarised): 16 s on 4 vCPUs (AMD EPYC).", "revPBE+D3 relaxation (12 atoms, 24 k-points, 5 steps): 12 s on 4 vCPUs (AMD EPYC).", "revPBE+D3 relaxation (12 atoms, 90 k-points, 2 steps): 5 s on 16 vCPUs (AMD EPYC).", "revPBE+D3 single point with band energies, 2 runs (12 atoms, 24 k-points): 9 s (bands at 14 k-points) and 19 s (bands at 58 k-points) on 4 vCPUs (AMD EPYC).", "s-dftd3, D3 dispersion energies at several volumes (12 atoms): 2 s on 4 vCPUs (AMD EPYC).", "Together these used 5.2 vCPU-minutes."]}}